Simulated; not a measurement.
{"formula": "SnO2", "space_group": "P4_2/mnm", "property": "the elastic constants, and the bulk, shear and Young's moduli", "method": {"name": "small strains, starting from the crystal as relaxed in BLYP", "program": "our DFT code", "run_in": "BLYP", "as_run": ["Our DFT code strained the relaxed crystal, in BLYP."], "in_general": "The cell is strained slightly along each independent direction, its atoms are relaxed, and the elastic constants are read from the stresses, in the ground state's own method and magnetic order. The moduli are Hill's means for a dense polycrystal at 0 K. They say how a perfect crystal gives at first, and nothing of when it yields or breaks. Our DFT code, VASP or ABINIT gives the forces and stresses, and our own scripts fit the constants to them. Outside our DFT code they also relax the atoms, and they correct VASP's stress for its cutoff."}, "notes": ["Our DFT code strained the relaxed crystal, in BLYP."], "values": {"bulk_modulus_in_GPa": 155, "shear_modulus_in_GPa": 82, "Young's_modulus_in_GPa": 208}, "structure": {"cell": {"a": 4.88, "c": 3.265}, "sites": [["Sn", "2a", 0, 0, 0], ["O", "4f", 0.3068, 0.3068, 0]], "relaxed_in": "BLYP", "starting_structure": "a measured one from the Crystallography Open Database"}, "notes_on_the_results": {"notes": ["Elastic constants in GPa (atoms relaxed under strains of about 1%, x along a and y in the plane of a and b): C₁₁ = 194, C₁₂ = 122, C₁₃ = 113, C₃₃ = 353, C₄₄ = 80.4, C₆₆ = 167.", "A polycrystal, by Hill's mean: bulk modulus 155 GPa, shear modulus 81.6 GPa, Young's modulus 208 GPa, Poisson's ratio 0.28."]}, "run_times": {"this_calculation": ["Our DFT code, BLYP relaxation in a fixed cell for the elastic constants, 4 runs (6 atoms, 4,116 k-points): from 15 s (3 steps) to 94 s (4 steps) on 16 vCPUs (Intel Xeon), summing to 3.0 min."]}}